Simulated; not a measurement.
{"material": "amorphous ZrO₂", "defect": "interstitial Au", "method": "These results are calculated by density functional theory, in the hybrid HSE06 unless a key names another functional. The film is modelled by 6 periodic cells, with no surface, which were chosen from 12 for a low energy and a wide gap. First the learned potential PET-MAD-S 1.6 quenched them from the melt at about 70 K/ps, with springs to keep hot anions from pairing. r²SCAN then aged each by keeping whichever of over 100 local disturbances lowered it, and r²SCAN+rVV10 relaxed it to zero stress. Plain r²SCAN then relaxed its atoms once more. Each site is a random hollow of a cell. The film only relaxes about the defect, and isn't melted or annealed with it, so an impurity that was there during growth may be bonded otherwise. The search can move the defect by a bond or more, and to another place at each charge. Our plane-wave PAW DFT code relaxed each charge at fixed volume and spin, first in r²SCAN (500 eV) from distorted starts and from the neighbouring charges' structures, and then in HSE06 (450 eV) from the best of those, at Γ. Spin–orbit coupling and zero-point motion are left out. Charged cells have Kumagai and Oba's correction, and vertical levels that of Gake et al., both in our own code, with the film's dielectric constants from perturbation theory in r²SCAN, at Γ in one to three of its cells.", "known_error": "In our tests, mostly on vacancies, H and main-group guests in oxides and nitrides, a site's thermodynamic level in HSE06 moved by 0.05 eV in VASP at the same structures (root mean square), by 0.2 in a cell four times as large, and by 0.2 with 60% more starts, which moved a mean of six sites by 0.1. Most hardly moved, and a few by 1 eV or more. Those starts moved HSE06's vertical levels by 0.4 eV, and formation energies in both HSE06 and r²SCAN by 0.2, apart from two sites in Si₃N₄. Where we compared them, HSE06's gaps of such cells lay from about 1.5 eV under measured ones (SiO₂ and AlN) to about 1 over (Nb₂O₅), so whether a level near an edge is in a real film's gap isn't settled.", "check_against_measurements": "In HSE06, eleven vertical levels in amorphous oxides were 0.9 eV from measured absorption, photoemission and detrapping energies (root mean square), which misses our bar of 0.6, though an absorption also has the attraction that these leave out. The error in a change was 1.2 eV, against 2.1 for predicting none. HSE06's thermodynamic levels in two silicate glasses failed against redox potentials in melts: under 80% of pairs were in order, and changes were worse than predicting none. A melt compensates each charge and these cells don't, and the errors follow the defect's charge, by about 1 eV for each unit.", "definitions": "A level is the Fermi level at which two relaxed charges are equal in energy, whatever barrier lies between them. A vertical level keeps the atoms of its first charge, and has no attraction between electron and hole. Each method's edges are its own highest filled and lowest empty levels of the same cell with nothing added. They can be tail states, and they and the film's own traps can lie on the miscoordinated atoms that a fast quench leaves. U is the level at which a charge gains an electron less that at which it loses one. It is given only at sites where every carrier is on or beside the defect, and the spin on the Au changes in both steps with no bond between anions made or broken, so its mean needn't be the difference of the mean levels. A carrier counts as spread if under about half of it lies in a sphere of 15 atoms' volume. So small a cell can't hold a shallow, hydrogen-like state. A state with no unpaired electron is spin-restricted. Each method has its own state of each charge, which is the lowest that it found, except that one with a spread carrier has to be 0.7 eV lower to count, and one with a carrier trapped elsewhere 0.5 eV. Charges that weren't tried can be lower, as the film itself can trap further carriers. A bond is any contact within 0.45 Å of the covalent radii's sum that no third atom bridges at over 80°. Formation energies have the Fermi level at the method's own valence edge, and exchange atoms with fcc Au. They leave out what the glass itself gained, where undoing the defect shows a gain. If the Au held all the change, its formal valence would be the charge.", "charges_tried": ["+3", "+2", "+1", "0", "−1"], "sites": 6, "levels": [{"charges": "+3/+2", "above_valence_edge_in_hse06_ev": {"mean": 1.81, "standard_deviation": 0.34, "sites": 6}, "below_conduction_edge_in_hse06_ev": {"mean": 3.39, "standard_deviation": 0.41, "sites": 6}, "above_valence_edge_by_site_in_hse06_ev": [1.53, 1.84, 2.23, 1.94, 1.31, 2.03], "above_valence_edge_in_r2scan_ev": {"mean": 1.05, "standard_deviation": 0.31, "sites": 6}}, {"charges": "+2/+1", "above_valence_edge_in_hse06_ev": {"mean": 1.25, "standard_deviation": 0.09, "sites": 6}, "below_conduction_edge_in_hse06_ev": {"mean": 3.95, "standard_deviation": 0.19, "sites": 6}, "above_valence_edge_by_site_in_hse06_ev": [1.25, 1.1, 1.34, 1.24, 1.24, 1.35], "above_valence_edge_in_r2scan_ev": {"mean": 0.55, "standard_deviation": 0.13, "sites": 6}}, {"charges": "+1/0", "above_valence_edge_in_hse06_ev": {"mean": 3.95, "standard_deviation": 0.18, "sites": 6}, "below_conduction_edge_in_hse06_ev": {"mean": 1.26, "standard_deviation": 0.24, "sites": 6}, "above_valence_edge_by_site_in_hse06_ev": [3.83, 3.89, 4.25, 3.9, 4.07, 3.76], "above_valence_edge_in_r2scan_ev": {"mean": 3.0, "standard_deviation": 0.18, "sites": 6}}, {"charges": "0/−1", "above_valence_edge_in_hse06_ev": {"mean": 3.08, "standard_deviation": 0.2, "sites": 6}, "below_conduction_edge_in_hse06_ev": {"mean": 2.13, "standard_deviation": 0.11, "sites": 6}, "above_valence_edge_by_site_in_hse06_ev": [3.12, 3.26, 3.02, 2.76, 3.32, 2.99], "above_valence_edge_in_r2scan_ev": {"mean": 2.24, "standard_deviation": 0.2, "sites": 6}}, {"charges": "+3/+1", "above_valence_edge_in_hse06_ev": {"mean": 1.53, "standard_deviation": 0.19, "sites": 6}, "below_conduction_edge_in_hse06_ev": {"mean": 3.67, "standard_deviation": 0.28, "sites": 6}, "above_valence_edge_by_site_in_hse06_ev": [1.39, 1.47, 1.78, 1.59, 1.28, 1.69], "above_valence_edge_in_r2scan_ev": {"mean": 0.8, "standard_deviation": 0.18, "sites": 6}}, {"charges": "+1/−1", "above_valence_edge_in_hse06_ev": {"mean": 3.51, "standard_deviation": 0.15, "sites": 6}, "below_conduction_edge_in_hse06_ev": {"mean": 1.69, "standard_deviation": 0.14, "sites": 6}, "above_valence_edge_by_site_in_hse06_ev": [3.47, 3.58, 3.63, 3.33, 3.7, 3.38], "above_valence_edge_in_r2scan_ev": {"mean": 2.62, "standard_deviation": 0.15, "sites": 6}}], "vertical_levels": [{"from_charge": "+3", "to_charge": "+2", "above_valence_edge_in_hse06_ev": {"mean": 3.43, "standard_deviation": 0.42, "sites": 6}, "below_conduction_edge_in_hse06_ev": {"mean": 1.78, "standard_deviation": 0.53, "sites": 6}, "above_valence_edge_by_site_in_hse06_ev": [3.02, 3.32, 3.67, 3.98, 2.89, 3.67]}, {"from_charge": "+2", "to_charge": "+3", "above_valence_edge_in_hse06_ev": {"mean": 0.24, "standard_deviation": 0.26, "sites": 6}, "below_conduction_edge_in_hse06_ev": {"mean": 4.97, "standard_deviation": 0.31, "sites": 6}, "above_valence_edge_by_site_in_hse06_ev": [0.09, 0.44, 0.65, 0.21, -0.08, 0.13], "notes_on_hse06": ["At 1 of the 6 sites it lies within the valence band."]}, {"from_charge": "+2", "to_charge": "+1", "above_valence_edge_in_hse06_ev": {"mean": 2.83, "standard_deviation": 0.39, "sites": 6}, "below_conduction_edge_in_hse06_ev": {"mean": 2.38, "standard_deviation": 0.42, "sites": 6}, "above_valence_edge_by_site_in_hse06_ev": [2.76, 3.1, 3.45, 2.72, 2.36, 2.57]}, {"from_charge": "+1", "to_charge": "+2", "above_valence_edge_in_hse06_ev": {"mean": 0.08, "standard_deviation": 0.16, "sites": 5}, "below_conduction_edge_in_hse06_ev": {"mean": 5.17, "standard_deviation": 0.15, "sites": 5}, "above_valence_edge_by_site_in_hse06_ev": [0.0, 0.11, -0.13, null, 0.12, 0.31], "notes_on_hse06": ["At 2 of the 6 sites it lies within the valence band.", "At 1 of the 6 sites there is no value, as a carrier lay away from the defect, the orbital nearest the gap wasn't the defect's, the changed state wasn't found on it, or a calculation failed. The mean leaves such sites out."]}, {"from_charge": "0", "to_charge": "+1", "above_valence_edge_in_hse06_ev": {"mean": 2.29, "standard_deviation": 0.22, "sites": 6}, "below_conduction_edge_in_hse06_ev": {"mean": 2.92, "standard_deviation": 0.15, "sites": 6}, "above_valence_edge_by_site_in_hse06_ev": [2.37, 2.39, 2.47, 1.88, 2.41, 2.21]}, {"from_charge": "0", "to_charge": "−1", "above_valence_edge_in_hse06_ev": {"mean": 4.22, "standard_deviation": 0.16, "sites": 6}, "below_conduction_edge_in_hse06_ev": {"mean": 0.98, "standard_deviation": 0.14, "sites": 6}, "above_valence_edge_by_site_in_hse06_ev": [4.22, 4.29, 4.31, 4.02, 4.46, 4.06]}, {"from_charge": "−1", "to_charge": "0", "above_valence_edge_in_hse06_ev": {"mean": 2.04, "standard_deviation": 0.27, "sites": 6}, "below_conduction_edge_in_hse06_ev": {"mean": 3.17, "standard_deviation": 0.15, "sites": 6}, "above_valence_edge_by_site_in_hse06_ev": [2.11, 2.27, 1.97, 1.57, 2.3, 2.01]}], "u_by_charge_in_hse06_ev": {"+2": {"mean": -0.56, "standard_deviation": 0.31, "sites": 6}, "+1": {"mean": 2.7, "standard_deviation": 0.18, "sites": 6}, "0": {"mean": -0.87, "standard_deviation": 0.25, "sites": 6}}, "states_in_hse06": [{"charge": "+3", "sites_by_where_its_carriers_lie": {"on or beside the defect": 6}, "sites_where_it_is_the_lowest_of_the_charges_tried_somewhere_in_the_gap": 6, "sites_by_unpaired_electrons": {"0": 6}, "bonds_of_the_added_Au": {"O": {"mean_number": 4.0, "mean_length_angstrom": 1.99}}, "formation_energy_in_r2scan_ev": {"mean": -1.16, "standard_deviation": 0.65, "sites": 6}}, {"charge": "+2", "sites_by_where_its_carriers_lie": {"on or beside the defect": 6}, "sites_where_it_is_the_lowest_of_the_charges_tried_somewhere_in_the_gap": 0, "sites_by_unpaired_electrons": {"1": 6}, "sites_by_element_with_most_spin": {"Au": 6}, "spin_on_the_added_Au_where_the_state_has_unpaired_electrons": {"mean": 0.45, "standard_deviation": 0.05, "sites": 6}, "bonds_of_the_added_Au": {"O": {"mean_number": 3.7, "mean_length_angstrom": 2.13}, "Zr": {"mean_number": 0.2, "mean_length_angstrom": 3.09}}, "formation_energy_in_r2scan_ev": {"mean": -0.11, "standard_deviation": 0.64, "sites": 6}}, {"charge": "+1", "sites_by_where_its_carriers_lie": {"on or beside the defect": 6}, "sites_where_it_is_the_lowest_of_the_charges_tried_somewhere_in_the_gap": 6, "sites_by_unpaired_electrons": {"0": 6}, "bonds_of_the_added_Au": {"O": {"mean_number": 2.0, "mean_length_angstrom": 2.02}, "Zr": {"mean_number": 1.2, "mean_length_angstrom": 2.87}}, "formation_energy_in_r2scan_ev": {"mean": 0.44, "standard_deviation": 0.6, "sites": 6}}, {"charge": "0", "sites_by_where_its_carriers_lie": {"on or beside the defect": 6}, "sites_where_it_is_the_lowest_of_the_charges_tried_somewhere_in_the_gap": 0, "sites_by_unpaired_electrons": {"1": 6}, "sites_by_element_with_most_spin": {"Au": 6}, "spin_on_the_added_Au_where_the_state_has_unpaired_electrons": {"mean": 0.36, "standard_deviation": 0.02, "sites": 6}, "bonds_of_the_added_Au": {"Zr": {"mean_number": 2.7, "mean_length_angstrom": 2.9}, "O": {"mean_number": 1.8, "mean_length_angstrom": 2.26}}, "formation_energy_in_r2scan_ev": {"mean": 3.44, "standard_deviation": 0.46, "sites": 6}}, {"charge": "−1", "sites_by_where_its_carriers_lie": {"on or beside the defect": 6}, "sites_where_it_is_the_lowest_of_the_charges_tried_somewhere_in_the_gap": 6, "sites_by_unpaired_electrons": {"0": 6}, "bonds_of_the_added_Au": {"Zr": {"mean_number": 3.0, "mean_length_angstrom": 2.79}, "O": {"mean_number": 1.0, "mean_length_angstrom": 2.32}}, "formation_energy_in_r2scan_ev": {"mean": 5.68, "standard_deviation": 0.39, "sites": 6}}], "film": {"cells": 6, "atoms_in_a_cell": {"O": 72, "Zr": 36}, "atoms_of_all_its_cells_by_number_of_bonds_in_r2scan": {"O": {"2": 12, "3": 262, "4": 156, "5": 2}, "Zr": {"5": 6, "6": 79, "7": 109, "8": 21, "9": 1}}, "density_in_r2scan_rvv10_g_per_cm3": 5.51, "static_dielectric_constant_in_r2scan": 21.55, "electronic_dielectric_constant_in_r2scan": 4.72, "gap_in_hse06_ev": 5.21, "gap_in_r2scan_ev": 4.05, "cells_found_to_trap_one_hole_stably_with_nothing_added_in_hse06": "6 of 6", "level_of_that_hole_above_valence_edge_in_hse06_ev": {"mean": 0.97, "standard_deviation": 0.06, "sites": 6}, "cells_found_to_trap_one_electron_stably_with_nothing_added_in_hse06": "6 of 6", "level_of_that_electron_above_valence_edge_in_hse06_ev": {"mean": 4.61, "standard_deviation": 0.12, "sites": 6}}, "run_times": ["a batch of r²SCAN relaxations in our DFT code, 146 runs (108 to 109 atoms): 10 to 475 s each on 16 vCPUs (AMD EPYC, Intel Xeon).", "a batch of HSE06 relaxations in our DFT code, 47 runs (108 to 109 atoms): 38 to 384 s each on 16 vCPUs (AMD EPYC).", "a batch of HSE06 single points in our DFT code, 6 runs (109 atoms): 303 to 443 s each on 16 vCPUs (AMD EPYC)."]}